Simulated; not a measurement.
{"formula": "Cr0.5Mo0.5", "space_group": "Im-3m", "property": "random alloy", "of": {"alloy": "Cr1-xMox", "x": 0.5}, "method": {"name": "r²SCAN on a special quasirandom cell of 60 atoms, at 0 K and without the entropy of mixing", "program": "The DFT code, and icet 4.0 for the arrangement", "known_error": "In our tests on six alloys of two metals, the mixing energy missed the measured or fitted one by 17 meV per atom on average, and by 48 in Cu–Au; but only one of those (Fe–V) had Cr, Fe or Co, and in other tests the formation energies of several compounds of these metals were 100 to 200 meV per atom off."}, "notes": ["The cell's spins were started in the antiferromagnetic order that was found for Cr. No other start was tried, so a lower state may exist, and a real alloy's spins may be disordered. The mixing energy is taken from each end member's own lowest state, which for Mo has no moments.", "In our tests on metals, r²SCAN made strong magnets' moments 14% too large on average, and gave moments to many that have no magnetic order, which can also shift a mixing energy.", "The distances are means over each shared site's 8 nearest atoms.", "r²SCAN puts the magnetic metals Cr, Fe and Co too low in energy beside many of their compounds, so one that has been made can seem unstable, most of all where that element is among its competing phases. In our tests, the formation energies of CoSb, Co₂P, Zr₂Co, HfCo₂, FeGe, FeSi and Cr₃Si lay about 0.1 to 0.2 eV per atom above measured ones, but those of Pt's alloys with Cr or Fe (CrPt₃, FePt, FePt₃ and Fe₃Pt) lay about as far below."], "structure": {"cell": {"a": 3.059}, "sites": [[{"Cr": 0.5, "Mo": 0.5}, "2a", 0, 0, 0]], "relaxed_in": "r²SCAN", "starting_structure": "one between the relaxed Cr and Mo, both begun in the structure of Cr, which is a measured one from the Crystallography Open Database"}, "values": {"mixing_energy_meV_per_atom": 122.1, "interaction_parameter_eV_per_shared_site": 0.488, "formation_energy_eV_per_atom": 0.122, "net_spin_moment_μB_per_atom": null, "mean_sizes_of_spin_moments_in_atomic_spheres_μB": {"Cr": 2.21, "Mo": 0.69}, "density_g_per_cm3": 8.58, "volume_Å3_per_atom": 14.31, "volume_above_vegards_law_percent": 0.3, "mean_nearest_neighbour_distances_Å": {"Cr–Cr": 2.64, "Cr–Mo": 2.65, "Mo–Mo": 2.66}}, "ground_state": {"method": "r²SCAN", "program": "dft", "energy_above_hull_meV_per_atom": 122}, "notes_on_the_results": {"notes": ["The mixing energy takes the end members on their usual meshes, and would be 122.8 meV per atom with them on the cell's own k-points. In our tests on small cells of metals, the k-points left errors of up to 4 meV per atom in the mixing energy.", "The cell's net moment of 0.01 μB per atom doesn't count as a value, since it depends on how this one arrangement shares the atoms between the two directions of spin.", "The structure is the supercell's average, in Cr's symmetry, and the atoms lie up to 0.06 Å from its sites. A learned potential took the relaxation's first steps, and DFT finished it.", "The formation energy is relative to antiferromagnetic bcc Cr and bcc Mo.", "Another structure of this formula, one from the Materials Project in space group Cmmm, lies 4 meV per atom above the crystal, which counts as a tie, and has nearly the same volume."]}, "run_times": {"this_property": ["r²SCAN single point, 20 runs: from 1 s (1 atom, 17×17×17 k-mesh, light settings) to 43 s (2 atoms, 2,916 k-points, spin-polarised, light settings) on 4 vCPUs, summing to 3.5 min.", "r²SCAN single point (60 atoms, 120 k-points, spin-polarised): 22 min on 32 vCPUs (AMD EPYC).", "r²SCAN single point (2 atoms, 3,600 k-points, spin-polarised): 30 s on 16 vCPUs (AMD EPYC).", "r²SCAN relaxation, 6 runs: from 4 s (1 atom, 18×18×18 k-mesh, 5 steps) to 32 s (2 atoms, 8,788 k-points, spin-polarised, 5 steps) on 4 vCPUs, summing to 84 s.", "r²SCAN relaxation (60 atoms, 48 k-points, spin-polarised, 6 steps): 57 min on 16 vCPUs (AMD EPYC).", "r²SCAN single point with band energies, 4 runs: from 2 s (1 atom, 14×14×14 k-mesh, bands at 413 k-points) to 16 s (2 atoms, 8,788 k-points, bands at 288 k-points, spin-polarised) on 4 vCPUs, summing to 41 s.", "The learned potential PET-MAD, first guess at the structure, which DFT may not use (1 atom): 16 s on 4 vCPUs (Intel Xeon).", "The learned potential PET-OMat, relaxations of the shaken end members, with the choice of their supercell (60 atoms): 14 s on 4 vCPUs (Intel Xeon).", "icet and the learned potential PET-OMat, search for a special quasirandom structure, and its relaxation to start DFT from (60 atoms): 22 s on 4 vCPUs (Intel Xeon).", "Together these used 27 vCPU-hours.", "Its runs, timed or not, include those on its pure end members."]}}